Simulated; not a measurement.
{"formula": "Sr5Al", "space_group": "P4/mmm", "property": "relaxed structure and formation energy", "method": {"name": "r²SCAN", "program": "dft", "known_error": "On alloys and other crystals with few anions or none in our tests, it missed measured formation enthalpies by 0.05 eV per atom and volumes by 1.5% on average. Its competing phases and elements may have used any of our builds. Put on one zero, their energies agreed within 0.13 meV per atom in nine of ten, but about one magnetic run in fifty ended in another state."}, "notes": ["A learned potential took the relaxation's first steps, and DFT finished it. No distortion of lower symmetry was looked for, except any that an order of spins or orbitals brings, so the crystal may be unstable against one.", "The hull is built from a list of measured and predicted phases of these elements, in the same method. Most of those were relaxed by a learned potential and then loosely by DFT, which in a few left the potential's cell as it was.", "The states at the Fermi level are averaged over about 0.1 eV.", "A label such as Sr1 counts that element's sites, in the structure's order.", "The formation energy is relative to fcc Sr (ferromagnetic in r²SCAN, unlike the real metal; the moments lower that metal by about 8 meV per Sr atom) and fcc Al.", "Our list of phases has no other structure of this formula, so none was compared."], "caution": "Some of these results are doubtful; see the notes after them.", "structure": {"cell": {"a": 4.024, "c": 17.465}, "sites": [["Sr", "1a", 0, 0, 0], ["Sr", "2g", 0, 0, 0.3886], ["Sr", "2h", 0.5, 0.5, 0.1924], ["Al", "1d", 0.5, 0.5, 0.5]], "relaxed_in": "r²SCAN", "before_relaxation": {"source": "a calculated one from the Alexandria database", "space_group": "P4/mmm", "cell": {"a": 4.093, "c": 16.541}, "sites": [["Sr", "1a", 0, 0, 0], ["Sr", "2g", 0, 0, 0.3869], ["Sr", "2h", 0.5, 0.5, 0.1918], ["Al", "1d", 0.5, 0.5, 0.5]]}}, "values": {"formation_energy_eV_per_atom": -0.051, "energy_above_hull_meV_per_atom": 36, "cohesive_energy_eV_per_atom": 2.15, "band_gap_eV": 0.0, "states_at_fermi_level_per_eV_per_atom": 0.33, "unenhanced_sommerfeld_coefficient_mJ_per_K2_per_mol_of_atoms": 0.78, "density_g_per_cm3": 2.73, "volume_Å3_per_atom": 47.14, "magnetic_order": "antiferromagnetic", "kind_of_order_is_decided_in_this_method": true, "net_moment_μB_per_formula_unit": 0.0, "dimensions_of_bonding": 3, "is_polar": false, "nearest_neighbours_Å": {"Sr–Al": 3.45, "Sr–Sr": 3.89}, "neighbours": {"Sr1": "12 Sr (4 at 4.02 and 8 at 4.40 Å) [cuboctahedron]", "Sr2": "4 Al at 3.45 Å and 9 Sr (1 at 3.89, 4 at 4.02 and 4 at 4.45 Å)", "Sr3": "12 Sr (4 at 4.02, 4 at 4.40 and 4 at 4.45 Å) [cuboctahedron]", "Al": "8 Sr at 3.45 Å [cube]"}, "lowest_mixture_of_other_formulas": [{"formula": "Sr", "share_of_atoms": 0.643}, {"formula": "Sr8Al7", "space_group": "P2_13", "share_of_atoms": 0.357, "formation_energy_eV_per_atom": -0.244, "structure_is_from": "the Materials Project"}], "energy_above_that_mixture_meV_per_atom": 36}, "notes_on_the_results": {"notes": ["DFT often gives a metal weak moments that the real one lacks, so this one's may not be real."]}, "run_times": {"relaxation_and_ground_state": ["The learned potential PET-MAD, first guess at the structure, which DFT may not use (6 atoms): 15 s on 4 vCPUs (AMD EPYC).", "r²SCAN single point, 6 runs: from 10 s (6 atoms, 144 k-points, light settings) to 31 s (12 atoms, 72 k-points, spin-polarised, light settings) on 4 vCPUs (AMD EPYC), summing to 2.1 min.", "r²SCAN single point, 2 runs (12 atoms, 72 k-points, spin-polarised, light settings): 11 to 19 s each on 16 vCPUs (AMD EPYC).", "r²SCAN relaxation, 4 runs (spin-polarised): from 22 s (6 atoms, 243 k-points, 6 steps) to 28 s (12 atoms, 98 k-points, 5 steps) on 16 vCPUs, summing to 98 s.", "r²SCAN single point with band energies (12 atoms, 144 k-points, bands at 77 k-points, spin-polarised): 39 s on 16 vCPUs (AMD EPYC).", "Together these used 54 vCPU-minutes."]}}